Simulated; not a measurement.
{"formula": "SrBi2Ta2O9", "space_group": "Cmc2_1", "property": "a dopant's or impurity's charge states, levels and formation energy", "of": {"defect": "interstitial Li"}, "series": ["Guests between the atoms in SrBi2Ta2O9 (Cmc2_1)", "Li between the atoms in different crystals"], "results": {"r²SCAN": {"method": {"name": "r²SCAN supercell at one k-point, searched from several starting structures in PBEsol, corrected for its size, and set against HSE06's band edges, with the energies of the states that are stable or nearly so from a larger supercell of 252 atoms", "program": "VASP 6.6.1 for the supercells and the alignment of the band edges, and our DFT code for the host's permittivities, gap in HSE06 and competing phases, with our own scripts for the search, the relaxations and the size correction", "known_error": "As it's run here, against 10 measured levels of interstitials (all in Si or Ge), this method was 0.08 eV off on average, or 7% of the gap (18% at worst), where guessing mid-gap is 27% off. Any that it didn't find in the gap (2) count as at its edge. That passed our mark. The tests of the method as it's run here weren't blind: the calculation, and our rules for which values count, were refined after results on those cases had been seen, though nothing was fitted to them. Formation energies were checked only for 8 interstitial 3d metals in Si, and were 0.43 eV (16%) from measured ones on average, and mostly too low.", "formation_energies": "They are VASP's, all lowered by 0.04 eV, which is our DFT code's difference from it on single points at a charge of +1, each with its own elements. That is because VASP's PAW files here are lighter."}, "values": {"host_band_gap_in_HSE06_eV": 3.77, "stable_charges": [1, 0], "transition_levels": [{"charges": "+1/0", "rests_on": "a hydrogen-like model with r²SCAN's band mass", "above_valence_band_eV": 3.77, "below_conduction_band_eV": 0.0, "kind": "shallow donor"}], "formation_energy_with_fermi_level_at_valence_band_top_eV": {"+1": -1.65, "0": 2.11}, "formation_energy_with_fermi_level_in_mid_gap_eV": 0.23, "growth_for_these_energies": {"favours_the_defect": "most", "chemical_potentials_from_elements_at_0_K_eV": {"Li": -2.27}, "in_equilibrium_with": ["elemental Bi", "solid Bi₂O₃ from the Materials Project", "solid Li₃TaO₄ from the Materials Project", "solid Sr₂Ta₂O₇ from the Materials Project"]}}, "bader_charges": {"method": "Bader's partition of r²SCAN's density in our DFT code, on VASP's structures and spins, in units of e. They are usually much smaller than formal charges.", "by_the_cell's_charge": {"+1": {"guest": 0.88, "nearest_neighbours": [{"element": "O", "count": 4, "mean_charge": -1.28, "in_the_perfect_crystal": -1.23}]}}}, "second_code": {"method": "Our DFT code repeated the stable states in r²SCAN as single points on VASP's structures and spins, with its own PAW files and its own energies of the elements. It then searched each for a lower electronic state, with the spin free and the atoms held. The structures, the band edges, any change in a larger supercell and any hydrogen-like estimate are taken from the first calculation, so those aren't checked.", "formation_energy_from_the_elements_in_mid_gap": {"VASP_eV": -2.0, "dft_eV": -2.03, "difference_as_percent": -2.0}, "search_by_charge": {"+1": "It found no state more than 0.05 eV lower."}}}, "HSE06": {"method": {"name": "HSE06 supercell at one k-point, with the atoms relaxed from where r²SCAN left them after a search in PBEsol, and corrected for its size, with r²SCAN's changes of energy in a larger supercell of 252 atoms", "program": "Our DFT code, after the semilocal runs in VASP 6.6.1, with our own scripts for the search, the relaxations and the size correction", "known_error": "As it's run here, against 9 measured levels of interstitials (all in Si or Ge), this method was 0.13 eV off on average, or 12% of the gap (28% at worst), where guessing mid-gap is 26% off. Any that it didn't find in the gap (2) count as at its edge. That missed our pass mark, since it lacked over a fifth of the levels. It gave no value for 1 more. The tests of the method as it's run here weren't blind: the calculation, and our rules for which values count, were refined after results on those cases had been seen, though nothing was fitted to them."}, "values": {"host_band_gap_eV": 3.76, "stable_charges": [1, 0], "transition_levels": [{"charges": "+1/0", "rests_on": "a hydrogen-like model with r²SCAN's band mass", "above_valence_band_eV": 3.76, "below_conduction_band_eV": 0.0, "kind": "shallow donor"}]}}, "DD-RSH-CAM": {"method": {"name": "DD-RSH-CAM supercell at one k-point, with the atoms relaxed from where r²SCAN left them after a search in PBEsol, and corrected for its size, with r²SCAN's changes of energy in a larger supercell of 252 atoms", "program": "Our DFT code, after the semilocal runs in VASP 6.6.1, with our own scripts for the search, the relaxations and the size correction", "known_error": "As it's run here, against 9 measured levels of interstitials (all in Si or Ge), this method was 0.23 eV off on average, or 20% of the gap (54% at worst), and mostly too high, where guessing mid-gap is 26% off. Any that it didn't find in the gap (2) count as at its edge. That missed our pass mark, since it lacked over a fifth of the levels. It gave no value for 1 more. The tests of the method as it's run here weren't blind: the calculation, and our rules for which values count, were refined after results on those cases had been seen, though nothing was fitted to them."}, "values": {"host_band_gap_eV": 4.43, "stable_charges": [1, 0], "transition_levels": [{"charges": "+1/0", "rests_on": "a hydrogen-like model with r²SCAN's band mass", "above_valence_band_eV": 4.43, "below_conduction_band_eV": 0.0, "kind": "shallow donor"}]}}}, "agreement": "The functionals r²SCAN, HSE06 and DD-RSH-CAM agree that this defect can turn positive (a donor level), and that it is stable at a charge of +1 and 0. A level counts here however deep it is, and needn't dope the crystal. The one level that can be compared is (+1/0): r²SCAN, HSE06 and DD-RSH-CAM make it shallow by the same hydrogen-like model, and differ by under 1% of the gap. These results aren't independent: the hybrids start from r²SCAN's structures and spins, or from each other's, and try no other charge, and r²SCAN takes HSE06's band edges.", "formation_energy_from_the_elements_in_mid_gap": {"about": "The guest comes from its element at 0 K, and any atom that it replaces returns to its own, so no compound limits their chemical potentials. The Fermi level is in the middle of HSE06's gap, and each method has its own lowest charge there. The elements have r²SCAN's structures and magnetic orders in each method, but for weak moments and moves worth under 0.05 eV, and any change that r²SCAN found in a larger supercell is added in each. Unless it's noted otherwise, the r²SCAN and rev-vdW-DF2 values are VASP's, shifted by our DFT code's difference from it on single points in r²SCAN. The HSE06 value comes from the same code and supercells as its levels, with no dispersion forces. The rev-vdW-DF2 value comes from single points in VASP on r²SCAN's structures and spins, at each charge within 0.5 eV of the lowest in r²SCAN. HSE06's and rev-vdW-DF2's formation energies haven't been checked against measurements.", "r²SCAN": {"program": "VASP, shifted towards our DFT code", "charge": 1, "energy_eV": -2.03}, "HSE06": {"program": "our DFT code", "charge": 1, "energy_eV": -2.0, "by_charge_with_fermi_level_at_valence_band_top_eV": {"+1": -3.87}}, "rev-vdW-DF2": {"program": "VASP, shifted towards our DFT code", "charge": 1, "energy_eV": -1.88}, "agreement": {"on_the_sign": "they agree", "spread_eV": 0.15, "spread_as_percent_of_the_mean_size": 8}}, "explaining_quantities": {"about": "These are for the first supercell, and the charges that came out stable, except those whose energy is only an estimate. Each functional relaxes from the last one's structure, and stops once it's predicted to gain under 8 meV more (16 in r²SCAN, after its first step), so distances may be a few hundredths of an Å off its own minimum, or still the last one's. One k-point can split bonds that should be equal, by as much as 6% for a soft centre in a narrow gap, and so a splitting of that size doesn't show a real distortion. A guest's move off its site may be false too. Orbitals are Kohn–Sham ones at the supercell's one k-point, which misses the band edges, and count from that functional's own valence-band top with no correction for the cell's charge, so they aren't transition levels. The nearest atoms needn't all be bonded.", "host_band_edges_on_r²SCAN's_structure_with_the_mean_potentials_aligned": {"r²SCAN": {"valence_band_top_eV": 0.0, "conduction_band_bottom_eV": 2.92}, "HSE06": {"valence_band_top_eV": -0.57, "conduction_band_bottom_eV": 3.2}}, "host_static_permittivity_in_r²SCAN_principal_values": [65.8, 75.7, 85.4], "r²SCAN": {"moments_and_shares": "within VASP's atomic spheres", "by_charge": {"+1": {"nearest_atoms_Å": {"O": [1.75, 1.92, 2.03, 2.1]}, "largest_move_of_a_host_atom_Å": 0.27, "the_cell's_moment_μB": 0, "highest_filled_orbital": {"eV": -0.02, "percent_on_the_guest": 0}, "lowest_empty_orbital": {"eV": 3.26, "percent_on_the_guest": 0}}}}, "HSE06": {"moments_and_shares": "Hirshfeld's and Voronoi's, in our DFT code", "by_charge": {"+1": {"nearest_atoms_Å": {"O": [1.77, 1.94, 1.97, 2.1]}, "largest_move_of_a_host_atom_Å": 0.28, "the_cell's_moment_μB": 0, "highest_filled_orbital": {"eV": 0.0, "percent_on_the_guest": 0}, "lowest_empty_orbital": {"eV": 4.13, "percent_on_the_guest": 0}}}}, "DD-RSH-CAM": {"moments_and_shares": "Hirshfeld's and Voronoi's, in our DFT code", "by_charge": {"+1": {"nearest_atoms_Å": {"O": [1.76, 1.92, 1.94, 2.12]}, "largest_move_of_a_host_atom_Å": 0.27, "the_cell's_moment_μB": 0, "highest_filled_orbital": {"eV": 0.01, "percent_on_the_guest": 0}, "lowest_empty_orbital": {"eV": 4.82, "percent_on_the_guest": 0}}}}}, "structure": {"host": {"relaxed_in": "r²SCAN", "relaxed_by": "our DFT code", "cell": {"a": 25.143, "b": 5.553, "c": 5.558}, "sites": [["Sr", "4a", 0, 0.2478, 0], ["Bi", "8b", 0.1999, 0.2819, 0.0875], ["Ta", "8b", 0.0833, 0.2521, 0.4973], ["O", "4a", 0, 0.2068, 0.4833], ["O", "8b", 0.0675, 0.4914, 0.7453], ["O", "8b", 0.0836, 0.0127, 0.2263], ["O", "8b", 0.1567, 0.317, 0.4776], ["O", "8b", 0.2503, 0.0204, 0.2961]], "starting_structure": "a measured one from the Crystallography Open Database"}, "defect_in_r²SCAN": {"supercell_vectors_Å": [[0.0, 0.0, -11.117], [0.0, 11.105, -5.558], [12.571, -2.776, 0.0]], "the_16_nearest_atoms_from_the_guest_by_charge_Å": {"+1": [["O", -1.33, -0.84, -0.77], ["O", 1.12, 1.15, 1.05], ["O", 0.97, -1.51, 0.95], ["O", 1.05, 0.8, -1.64], ["Bi", 2.58, -0.15, -0.01], ["Bi", -0.2, 2.78, -0.08], ["O", 1.03, -1.95, -1.76], ["Bi", -0.21, -0.6, 2.81], ["Bi", -0.14, -3.03, -0.14], ["Bi", -0.17, -0.61, -2.98], ["Ta", -3.17, -0.39, -0.58], ["O", -3.04, 1.07, 0.71], ["O", -1.24, -2.78, 2.17], ["O", -1.25, 2.83, 2.13], ["O", -3.11, 0.94, -2.08], ["O", -3.5, -1.73, 0.83]]}}}, "notes": {"on all the methods": ["Charges from +1 to −1 were calculated, in a supercell of 112 atoms whose images lie 11.1 Å apart. There, at one mean-value k-point, away from Γ, VASP relaxed 54 defect structures with PBEsol, and then, with r²SCAN, the best at each charge that the defect held. A relaxation stops, often at its first step in the second functional, once it is predicted to gain under 4 meV more in the first or 8 meV in the second (16 after its first step), and that gain is counted. One that runs out of steps may have up to 50 meV left. The size correction (after Kumagai and Oba) uses a static permittivity of 66 to 85 by axis. Of the structures in PBEsol, 12 began from random places, at a charge of +1. Where PBEsol left other forms near the best there, the lowest few were relaxed in r²SCAN too. That stage found no clearly lower state that is counted.", "Only its likeliest places and some random ones were calculated, so a lower one may have been missed.", "A guest that takes a host atom's site, and leaves that atom between the others, can count as this defect too, but the search often misses such forms. The values aren't compared with those of the two as separate defects, which may cost less.", "Only the nearest neighbours are listed, so longer bonds may be left out.", "Every value leaves out spin–orbit coupling, which in r²SCAN narrows the host's gap by 0.02 eV (1%).", "The host was relaxed with its symmetry kept. On a coarser k-mesh that both codes took, VASP's gap with the supercell's PAW files differs from our DFT code's in HSE06 by −0.061 eV (−1.6%), and in DD-RSH-CAM by −0.062 eV (−1.4%). The conduction-band bottom is set by our DFT code's gap, so depths below it from VASP's cells would change by as much against VASP's own.", "DD-RSH-CAM's share of exact exchange comes from the electronic permittivity in r²SCAN, and wasn't made self-consistent. Fitted to the screening in the random-phase approximation on r²SCAN's bands, its inverse range is 1.40 Å⁻¹.", "The search can still miss a lower structure. In 91 settled defects of a random sample, twelve further random starting structures at each charge that they held lowered the least energy at some Fermi level by over 0.1 eV in 11, in r²SCAN's first supercell. The median of those falls was 0.4 eV (17% of the gap), and the largest 1.9 eV. Counting unstable charges too, 27 of 424 states fell by over 0.1 eV. This record's values include no such further random structures.", "To scale any error here, 0.1 eV is 2.7% of this crystal's gap in HSE06. The tests and other runs of ours that the methods' notes cite mostly used earlier builds of the programs."], "on r²SCAN": ["Aligned by the mean electrostatic potential, HSE06's valence-band top lies 0.57 eV below r²SCAN's, and its conduction-band bottom 0.28 eV above r²SCAN's, whose gap is 2.92 eV with the supercell's settings. Unless it is said below, a deep level stays put while those edges move, so its depth changes by that edge's shift.", "With r²SCAN, VASP also relaxed the states that are stable or nearly so in a larger supercell, of 252 atoms whose images lie 15.1 Å apart, and corrected them likewise. That changed their energies by −0.04 eV at +1. The results include those changes, while the structures are the first cell's. Any other charge takes the change of the nearest one that was repeated. Counting from the valence-band top, the first cell alone gave (+1/0) shallow, under 0.01 eV from the conduction-band bottom by a hydrogen-like model.", "The level (+1/0) is shallow: no deeper state of its electron was found by a search that began in PBEsol, and a hydrogen-like model with a calculated band mass of 0.54 free-electron masses binds it by under 0.01 eV.", "At a charge of +1, it has 4 O at 1.75 to 2.10 Å.", "From its element at 0 K, whatever else that would form, it costs 2.27 eV less.", "O₂ is taken as no richer than at 1000 K and 1 bar, and all else is at 0 K. With the Fermi level less than 1.65 eV above the valence-band top its energy is below zero, so it would form until it had pushed the Fermi level back.", "In such a compound of Bi and Ta, HSE06's gap may be too wide as well as too narrow, and the levels' depths err with it. The edges' error also passes into the formation energies of charged states, and of those with a shallow or localised carrier.", "The chemical potentials rest on energies at 0 K in r²SCAN, by our DFT code, of the elements, the host and any competing phases, each relaxed within its symmetry and searched for lower magnetic states in small cells. Those phases were picked from lists of known and predicted crystals by earlier calculations and learned potentials' estimates, so one may have been missed. Unmeasured cells that seem to be only the host with a little of the guest weren't counted."], "on HSE06": ["Our DFT code then relaxed the perfect cell and two of the defect's structures in HSE06, on the same lattice. The perfect cell's atoms moved by up to 0.07 Å, which gained 0.29 eV, and the defect's structures were given the same moves beforehand. The valence-band top and the gap of 3.76 eV are HSE06's by our DFT code for the crystal's own cell, whose atoms were relaxed likewise, but on a k-mesh and with its symmetry kept. That narrowed the gap by 0.01 eV.", "At each structure's end our DFT code searched for a lower electronic state, with the net spin free. The atoms were held in that search, so it can miss a state that is lower only once they have moved. For the states that count it found none more than 0.03 eV lower.", "With r²SCAN, VASP also relaxed the states that are stable or nearly so in a larger supercell, of 252 atoms whose images lie 15.1 Å apart, and corrected them likewise. That changed their energies by −0.04 eV at +1. HSE06 wasn't run in that cell, and its energies at those charges are given the same changes. Any other charge takes the change of the nearest one that was repeated.", "As the Fermi level rises through the gap, the defect's charge goes from +1 to 0. (+1/0) is shallow: no deeper state of its electron was found, and a hydrogen-like model with a calculated band mass of 0.54 free-electron masses binds it by under 0.01 eV. No negative state was found to be stable in the gap.", "Counting from the valence-band top, the study from r²SCAN's energies, in HSE06's gap of 3.77 eV on r²SCAN's structure, has (+1/0) shallow, under 0.01 eV from the conduction-band bottom by a hydrogen-like model.", "At a charge of +1, it has 4 O at 1.77 to 2.10 Å.", "In HSE06 some of the charge is in a band at a charge of 0, so that state is left out.", "The defect's own relaxation in HSE06 gained 0.04 eV at +1.", "These further numbers aren't settled. A state at a charge of 0 isn't counted, since some of the charge is in a band. If it is counted, then by HSE06's own states, at +1 and 0, (+1/0) lies 0.16 eV inside the conduction band. The energy of so spread an electron depends on the cell. At its one k-point, the perfect crystal's lowest empty level lies 0.36 eV above the conduction-band bottom, and the electron gains up to 0.08 eV by exchange with itself.", "A shallow level's depth isn't the hybrid's own, since the model takes the mass and permittivity that the study in r²SCAN used. In such a compound of Bi and Ta, HSE06's gap may be too wide as well as too narrow, and the levels' depths err with it."], "on DD-RSH-CAM": ["Our DFT code then relaxed the perfect cell and two of the defect's structures in DD-RSH-CAM, on the same lattice. The perfect cell's atoms moved by up to 0.13 Å, which gained 1.07 eV, and the defect's structures were given the same moves beforehand. The valence-band top and the gap of 4.43 eV are DD-RSH-CAM's by our DFT code for the crystal's own cell, whose atoms were relaxed likewise, but on a k-mesh and with its symmetry kept. That narrowed the gap by 0.03 eV. DD-RSH-CAM's share of exact exchange falls from 100% at short range to 19% at long range, which is the inverse of the crystal's electronic permittivity, and is half way between at 0.3 Å. Where a band edge is made of d levels whose shell isn't full, DD-RSH-CAM's gap can be far too wide: by 1 to 3 eV in the monoxides from MnO to NiO (Liu et al., 2020, J. Phys.: Condens. Matter 32, 015502). In our tests it is 0.7 eV too wide in TiO₂, whose shell is empty, and in LiCoO₂, whose cobalt has no moment, it is 6.5 eV where HSE06 gives 4.2.", "At each structure's end our DFT code searched for a lower electronic state, with the net spin free. The atoms were held in that search, so it can miss a state that is lower only once they have moved. For the states that count it found none more than 0.03 eV lower.", "With r²SCAN, VASP also relaxed the states that are stable or nearly so in a larger supercell, of 252 atoms whose images lie 15.1 Å apart, and corrected them likewise. That changed their energies by −0.04 eV at +1. DD-RSH-CAM wasn't run in that cell, and its energies at those charges are given the same changes. Any other charge takes the change of the nearest one that was repeated.", "As the Fermi level rises through the gap, the defect's charge goes from +1 to 0. (+1/0) is shallow: no deeper state of its electron was found, and a hydrogen-like model with a calculated band mass of 0.54 free-electron masses binds it by under 0.01 eV. No negative state was found to be stable in the gap.", "Counting from the valence-band top, the study from r²SCAN's energies, in HSE06's gap of 3.8 eV, has (+1/0) shallow, under 0.01 eV from the conduction-band bottom by a hydrogen-like model.", "At a charge of +1, it has 4 O at 1.76 to 2.12 Å.", "In DD-RSH-CAM some of the charge is in a band at a charge of 0, so that state is left out.", "The defect's own relaxation in DD-RSH-CAM gained 0.10 eV at +1.", "These further numbers aren't settled. A state at a charge of 0 isn't counted, since some of the charge is in a band. If it is counted, then by DD-RSH-CAM's own states, at +1 and 0, (+1/0) lies 0.07 eV below the conduction-band bottom. The energy of so spread an electron depends on the cell. At its one k-point, the perfect crystal's lowest empty level lies 0.37 eV above the conduction-band bottom, and the electron gains up to 0.30 eV by exchange with itself.", "A shallow level's depth isn't the hybrid's own, since the model takes the mass and permittivity that the study in r²SCAN used."]}, "run_times": ["HSE06 single point, with a search for lower states, in our DFT code (112 atoms): 1,644 s on 8 vCPUs (AMD EPYC).", "HSE06 relaxation, with a search for lower states, in our DFT code, 3 runs (112 to 113 atoms): 1,880 to 5,950 s each on 8 vCPUs (AMD EPYC, Intel Xeon).", "HSE06 band edges of the host in our DFT code (28 atoms): 61 s on 16 vCPUs (AMD EPYC).", "HSE06 relaxation of the host's own cell in our DFT code (28 atoms): 318 s on 8 vCPUs (AMD EPYC).", "HSE06 band edges of the host in our DFT code (28 atoms): 111 s on 8 vCPUs (AMD EPYC).", "DD-RSH-CAM single point, with a search for lower states, in our DFT code (112 atoms): 3,269 s on 8 vCPUs (Intel Xeon).", "DD-RSH-CAM relaxation, with a search for lower states, in our DFT code, 3 runs (112 to 113 atoms): 4,100 to 17,550 s each on 8 vCPUs (Intel Xeon).", "DD-RSH-CAM band edges of the host in our DFT code (28 atoms): 129 s on 16 vCPUs (AMD EPYC).", "DD-RSH-CAM relaxation of the host's own cell in our DFT code (28 atoms): 524 s on 8 vCPUs (AMD EPYC).", "DD-RSH-CAM band edges of the host in our DFT code (28 atoms): 783 s on 8 vCPUs (Intel Xeon).", "HSE06 single point of a reference in our DFT code (1 atoms): 10 s on 8 vCPUs (AMD EPYC).", "r²SCAN single point, with a search for lower states, in our DFT code, 2 runs (112 to 113 atoms): 202 to 266 s each on 8 vCPUs (AMD EPYC, Intel Xeon).", "r²SCAN single point of a reference in our DFT code (1 atoms): 3 s on 8 vCPUs (AMD EPYC)."]}